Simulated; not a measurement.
{"formula": "Ba4YNb3O12", "space_group": "Im-3m", "property": "band gap", "method": {"name": "HSE06, without phonons or spin–orbit coupling", "program": "dft", "known_error": "In our tests HSE06 and r²SCAN disagreed on which magnets are half-metals, as on Co₂MnSi and Co₂FeSi, and we have no test of one spin's gap against measurement."}, "notes": ["HSE06 exaggerates a metal's splitting of the spins, and can make a half-metal of one that really has no such gap, or no moments.", "The calculation keeps the crystal's symmetry, so it could miss a gap that needs orbitals or charges to order, or atoms to pair.", "Spin–orbit coupling, which is left out, can open a gap in a partly filled 4d or 5d shell.", "An atomic sphere holds only a third to three quarters of a 4d or 5d ion's spin.", "The remaining notes are on the crystal's structure and ground state.", "Without a U, r²SCAN can turn an insulating oxide or halide with moments into a metal.", "r²SCAN can give a metal moments that are too large, or that the real one lacks, and can choose the wrong order."], "caution": "The crystal's structure or ground state is in some doubt; see the notes after the results.", "values": {"band_gap_eV": 0.0, "gap_of_one_spin_eV": 4.37, "sizes_of_the_largest_moments_within_atomic_spheres_μB": {"Nb": 0.3}}, "structure": {"cell": {"a": 8.339}, "sites": [["Ba", "8c", 0.25, 0.25, 0.25], ["Y", "2a", 0, 0, 0], ["Nb", "6b", 0, 0.5, 0.5], ["O", "12d", 0.25, 0, 0.5], ["O", "12e", 0.2639, 0, 0]], "relaxed_in": "r²SCAN", "starting_structure": "a calculated one from the Alexandria database"}, "ground_state": {"method": "r²SCAN", "program": "dft", "energy_above_hull_meV_per_atom": 29, "band_gap_eV": 0.0, "magnetic_order": "ferromagnetic", "kind_of_order_is_decided_in_this_method": false}, "notes_on_the_results": {"notes": ["It is a half-metal in HSE06: the minority spin has a gap of 4.37 eV, with the Fermi level about 4.2 eV above the gap's lower edge.", "In r²SCAN it isn't a half-metal.", "The remaining notes are on the crystal's structure and ground state.", "The magnetic order is undecided, since the lowest states are too close to rank with confidence.", "The ground state's Fermi level lies about 0.8 eV above a gap of about 2.8 eV, with 2 electrons between them for every 20 atoms."]}, "run_times": {"this_property": ["HSE06 single point with band energies (20 atoms, 4×4×4 k-mesh, bands at 3 k-points, spin-polarised): 72 s on 16 vCPUs (AMD EPYC).", "HSE06 single point with band energies (20 atoms, 4×4×4 k-mesh, bands at 3 k-points, spin-polarised): 65 s on 32 vCPUs (AMD EPYC).", "PBEsol+U single point (20 atoms, 2×2×2 k-mesh, spin-polarised): 11 s on 4 vCPUs (AMD EPYC).", "PBEsol+U search for the lowest filling of the orbitals (20 atoms, 2×2×2 k-mesh, spin-polarised, light settings): 3.9 min on 4 vCPUs (AMD EPYC).", "PBEsol+U single point (20 atoms, 2×2×2 k-mesh, spin-polarised): 8 s on 4 vCPUs (AMD EPYC).", "Together these used 71 vCPU-minutes."]}}